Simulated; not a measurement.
{"formula": "ZnSO4", "space_group": "Cmcm", "property": "refractive index and optical absorption", "method": {"name": "r²SCAN by independent particles, moved to HSE06's gap, without excitons, local fields, phonons or spin–orbit coupling", "program": "dft", "known_error": "In our tests on 54 crystals with direct gaps over 1.2 eV, it missed the refractive index measured below the gap by 3% on average, while Abbe numbers were about a quarter too high, and absorption near the edge was often only half the measured."}, "notes": ["The remaining notes are on the crystal's structure and ground state.", "The gap in r²SCAN is typically 20 to 30% too narrow, by our tests."], "values": {"refractive_index_at_long_wavelengths": 1.69, "electronic_permittivity": 2.85, "refractive_index_at_589_nm": 1.7, "refractive_index_at_589_nm_by_polarisation": {"along a": 1.69, "along b": 1.7, "along c": 1.71}, "birefringence_at_long_wavelengths": 0.019, "birefringence_at_589_nm": 0.018, "abbe_number": 76, "onset_of_direct_absorption_at_1_per_μm_eV": 7.48, "onset_above_band_gap_eV": 1.59, "onset_of_direct_absorption_at_10_per_μm_eV": 8.07, "direct_absorption_at_589_nm_per_μm": 0, "efficiency_of_an_ideal_solar_cell_0.5_μm_thick_by_direct_absorption_percent": 0.0}, "measured": ["Measured on ZnSO4 (zinkosite, Pnma): refractive index 1.7 (at 589 nm).", "Measured on ZnSO4 (zinkosite, Pnma): refractive index 1.669 (at 589 nm).", "Measured on ZnSO4 (Pnma): refractive index 1.658 (298 K).", "Measured on ZnSO4 (zincosite): refractive index 1.669 (at 589 nm).", "Measured on ZnSO4 (zincosite): refractive index 1.669 (at 589 nm, single value)."], "structure": {"cell": {"a": 5.22, "b": 7.867, "c": 6.483}, "sites": [["Zn", "4a", 0, 0, 0], ["S", "4c", 0, 0.3501, 0.25], ["O", "8f", 0, 0.2488, 0.0612], ["O", "8g", 0.2328, 0.4621, 0.25]], "relaxed_in": "r²SCAN", "starting_structure": "a calculated one from the Alexandria database"}, "ground_state": {"method": "r²SCAN", "program": "dft", "energy_above_hull_meV_per_atom": 0, "magnetic_order": "none"}, "notes_on_the_results": {"notes": ["Every transition is moved up by 1.34 eV, which makes the least direct gap 6.30 eV, as in HSE06. The band gap in HSE06 is 5.89 eV, and without phonons nothing is absorbed between the two.", "The transition across r²SCAN's least direct gap, at Γ, is forbidden or nearly so: its Kane energy 2|p|²/m is under 0.01 eV. The first transition at that point whose mean Kane energy is 1 eV or more lies 1.63 eV higher.", "Direct absorption that is under 1 per μm, but can still matter in a thick piece, begins at the least direct gap of 6.30 eV.", "Some polarisation reaches 1 per μm at 7.37 eV, and at 7.66 eV all of them do, a spread of 0.29 eV. By axis, it is first reached at 7.37 eV along a, 7.66 eV along b and 7.51 eV along c.", "Up to 13 eV, the mean ε₂, smoothed by 0.1 eV, has a peak of 5.3 at 11.8 eV.", "The onsets share the error of HSE06's gap. In our tests on crystals other than halides to which it gave 4 to 6 eV, HSE06 missed 14 measured band gaps by 0.4 eV on average, nearly always too narrow, and 28 edges of absorption by as much, either way."]}, "run_times": {"this_property": ["HSE06 single point with band energies (12 atoms, 48 k-points, bands at 2 k-points): 10 s on 16 vCPUs (AMD EPYC).", "r²SCAN single point with independent-particle optics (12 atoms, 144 k-points, 72-point k-mesh for the optics, 74 bands, k·p interpolation between the k-points): 32 s on 4 vCPUs (AMD EPYC).", "r²SCAN single point with independent-particle optics (12 atoms, 144 k-points, 1 k-point for the optics, 22 empty bands): 10 s on 4 vCPUs (AMD EPYC).", "Together these used 5.5 vCPU-minutes."]}}